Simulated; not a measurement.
{"formula": "Rb4CdBr6", "space_group": "R-3c", "property": "surface energy and band edges", "of": {"face": "(1 1 -2 0)", "termination": "2 Rb, with 2 Br at 0.17 Å beneath it as cut"}, "method": {"name": "r²SCAN+rVV10 on a slab, with HSE06 for the band edges that are marked so", "program": "dft", "known_error": "In our tests on ten faces, ionisation energies were on average 0.4 eV off in HSE06 and 0.8 in r²SCAN, and up to 1.1 and 1.7 too low (MgO), and seven faces' affinities 0.3 and 0.4 eV off on average, and up to 0.9 and 1.2; the surface energy is untested."}, "notes": ["The cut breaks 13.3 Rb–Br (3.45 to 3.59 Å) bonds per nm², for the two new faces together.", "The slab is bare and stoichiometric. A learned potential (PET-OMat) chose its cut and starting positions, from which r²SCAN+rVV10 relaxed it, with its middle held. A reconstruction may have been missed.", "The remaining notes are on the crystal's structure and ground state.", "The gap of a halide in r²SCAN+rVV10 is typically 25 to 35% too narrow, by our tests."], "values": {"surface_energy_J_per_m2": 0.22, "ionisation_energy_eV": 5.88, "electron_affinity_eV": 2.03, "ionisation_energy_hse06_eV": 6.31, "electron_affinity_hse06_eV": 1.81, "gap_at_face_eV": 3.85, "tensile_surface_stress_averaged_over_directions_N_per_m": 0.1, "outer_atoms_move_out_from_slab_middle_A": {"Rb": -0.23}}, "structure": {"cell": {"a": 12.919, "c": 16.189}, "sites": [["Rb", "6a", 0, 0, 0.25], ["Rb", "18e", 0.3773, 0, 0.25], ["Cd", "6b", 0, 0, 0], ["Br", "36f", 0.0304, 0.1908, 0.4]], "relaxed_in": "r²SCAN+rVV10", "starting_structure": "a measured one from the Crystallography Open Database", "slab": {"atoms": 66, "thickness_A": 19.4, "surface_cell": {"a": 9.21, "b": 13.12, "gamma": 88.8}}}, "ground_state": {"method": "r²SCAN+rVV10", "program": "dft", "energy_above_hull_meV_per_atom": 0, "magnetic_order": "none"}, "run_times": {"this_property": ["The learned potential PET-OMat, first guess at the structure, which DFT may not use (22 atoms): 8 s on 4 vCPUs (AMD EPYC).", "The learned potential PET-OMat, screening and relaxations of candidate slabs, 4 runs: from 86 s (at most 128 atoms, 1 face) to 12 min (at most 128 atoms, 13 faces) on 16 vCPUs, summing to 18 min.", "r²SCAN+rVV10 relaxation in a fixed cell, 14 runs (cell with vacuum): from 32 s (44 atoms, 4 k-points, 5 steps) to 2.1 min (132 atoms, 2 k-points, 6 steps) on 16 vCPUs (AMD EPYC), summing to 14 min.", "r²SCAN+rVV10 single point, 26 runs: from 12 s (44 atoms, 2 k-points, cell with vacuum) to 2.3 min (132 atoms, 6 k-points, cell with vacuum) on 16 vCPUs (AMD EPYC), summing to 18 min.", "r²SCAN+rVV10 single point, 3 runs (22 atoms): from 18 s (3×3×3 k-mesh) to 33 s (24 k-points) on 4 vCPUs (AMD EPYC), summing to 78 s.", "r²SCAN+rVV10 single point with band energies, 7 runs (cell with vacuum): from 68 s (66 atoms, 6 k-points, bands at 14 k-points) to 4.5 min (132 atoms, 6 k-points, bands at 10 k-points) on 16 vCPUs (AMD EPYC), summing to 15 min.", "r²SCAN+rVV10 single point with band energies, 2 runs (22 atoms, bands at 1 k-point): 15 s (2×2×2 k-mesh) and 18 s (3×3×3 k-mesh) on 4 vCPUs (AMD EPYC).", "HSE06 single point (22 atoms, 2×2×2 k-mesh): 16 s on 16 vCPUs (AMD EPYC).", "HSE06 single point, 7 runs (cell with vacuum): from 42 s (44 atoms, 2 k-points) to 3.7 min (88 atoms, 2 k-points) on 16 vCPUs (AMD EPYC), summing to 11 min.", "Together these used 20 vCPU-hours.", "These runs were for 7 cuts of its faces together."]}}